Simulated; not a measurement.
{"formula": "La3Fe13B2", "space_group": "P6/mmm", "property": "plasma frequency and Fermi velocity", "method": {"name": "r²SCAN", "program": "The DFT code and BoltzTraP2 26.3.1", "known_error": "In our tests on 28 metals, its plasma frequencies missed the measured ones by 13% in the median and were mostly too high, most of all in the magnets Fe and FeSn, at 1.7 and 2.6 times the measured."}, "notes": ["BoltzTraP2 interpolated the bands from 1080 irreducible k-points. The sums over the Fermi surface are at 300 K, without spin–orbit coupling. The plasma frequency is Drude's, unscreened. All electrons are taken to have one mean free path λ, which isn't calculated. Correlations that make electrons heavier are left out.", "These are the figures of the magnetic order that is given, and can change much with that order.", "The remaining notes are on the crystal's structure and ground state.", "r²SCAN puts the magnetic metals Cr, Fe and Co too low in energy beside many of their compounds, so one that has been made can seem unstable, most of all where that element is among its competing phases.", "r²SCAN can give a metal moments that are too large, or that the real one lacks, and can choose the wrong order."], "structure": {"cell": {"a": 5.209, "c": 11.163}, "sites": [["La", "1a", 0, 0, 0], ["La", "2e", 0, 0, 0.3278], ["Fe", "3g", 0.5, 0, 0.5], ["Fe", "4h", "1/3", "2/3", 0.3157], ["Fe", "6i", 0.5, 0, 0.1345], ["B", "2c", "1/3", "2/3", 0]], "relaxed_in": "r²SCAN", "starting_structure": "a guess, made by putting other elements into another crystal's structure, and relaxing or resizing it with learned potentials"}, "values": {"plasma_frequency_eV": 2.81, "rms_fermi_velocity_1e5_m_per_s": 2.77, "resistivity_times_mean_free_path_1e-16_ohm_m2": 21.7, "lowest_plasma_frequency_eV": 2.52, "highest_plasma_frequency_eV": 3.32, "resistivity_times_mean_free_path_along_best_axis_1e-16_ohm_m2": 20.7, "resistivity_times_mean_free_path_along_worst_axis_1e-16_ohm_m2": 22.2, "spin_polarisation_of_current_percent": 48}, "ground_state": {"method": "r²SCAN", "program": "dft", "energy_above_hull_meV_per_atom": 110, "magnetic_order": "ferromagnetic"}, "notes_on_the_results": {"notes": ["The plasma frequency is 2.52 eV in the ab plane and 3.32 along c, with a root mean square of 2.81.", "The resistivity times λ is 22.2 × 10⁻¹⁶ Ω m² in the ab plane and 20.7 along c, with a harmonic mean of 21.7.", "The mean plasma frequency is 2.42 eV for the majority spin and 1.43 eV for the minority spin, which add in squares. In these sums the two spins have 0.15 and 0.43 states per eV and atom, with root-mean-square velocities of 4.73 and 1.63 × 10⁵ m/s. With one relaxation time, the current's spin polarisation is 48%, in favour of the majority spin."]}, "run_times": {"this_property": ["r²SCAN single point with band energies, 17 runs (18 atoms, 600 k-points, spin-polarised): from 39 s (bands at 227 k-points) to 1.9 min (bands at 160 k-points) on 16 vCPUs (Intel Xeon), summing to 19 min.", "BoltzTraP2, band interpolation and Boltzmann transport, 5 runs (18 atoms): from 5 s (25 bands, 36 irreducible k-points) to 17 s (26 bands, 1,080 irreducible k-points) on 4 vCPUs (AMD EPYC), summing to 41 s.", "Together these used 5.1 vCPU-hours."]}}